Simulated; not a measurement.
{"subject": "Diffusion of Zn along the coincidence interface of Ru(0001) with Ta-terminated WC-type TaN(0001)", "series": ["Solutes and the host's own atoms diffusing along the coincidence interface of Ru(0001) with Ta-terminated WC-type TaN(0001), in which the moving element changes", "Diffusion of Zn along interfaces of Ru (hcp), in which the liner or cap changes"], "method": "Plane-wave PAW r²SCAN, at a cutoff of 510 eV, with no spin–orbit coupling, zero-point energy, tunnelling or entropy. The periodic cell has 187 sites and one defect, 10.8 Å from its images. Its size is fixed, as are the atoms at its second interface, 13.0 Å away through the Ru and 10.9 Å on the other side. The perfect crystal's cell has 96 sites, and meshes that are about as dense. A learned potential proposed the defect's forms and the hops between them, some of several atoms at once, from 4.5 Å into the Ru, where heights are negative, to 1.0 Å beyond the interface. The guest wasn't tried on the sites of the TaN or inside that, where it may lie lower. An optimiser of ours then relaxed on r²SCAN's forces the forms that might be lowest, and the forms and saddles of the lowest routes, aiming at 0.03 eV/Å, on 4 k-points and with a Gaussian smearing of 0.25 eV. Those runs had no spin. It passed by those of the host's hops that the potential, corrected by the case's DFT results, put about 0.3 eV or more under their route's top. Hops in which atoms pass from site to site in a ring round the cell were left out. Each relaxed hop was traced from end to end, in steps that move no atom by more than about 1 Å, so a short one may have no points but its ends and its top. No frequencies were calculated. Each energy is a single point on 25 k-points, with a search for lower electronic states, extrapolated from a smearing of 0.15 eV. There the program solves a few k-points and interpolates to the rest, and the search's trials take a coarser mesh. The other methods are such single points on r²SCAN's deciding structures, on 25 k-points, scaled to their own volume of Ru: PBEsol (480 eV, lengths × 0.9954) and RPBE (480 eV, lengths × 1.0116). Lengths, charges and moments are r²SCAN's. A route is a chain of hops that carries Zn on without end, at least partly along the named direction, and its migration barrier is its highest point over that defect's lowest form. A guest and its vacancy or extra atom travel together, within about half the cell's width, so routes on which they part are left out. Each activation energy counts from the lowest state in its own cell, so where the interface binds the mover it can have a higher one than the crystal and still carry more. An activation energy adds the cost of forming that defect from the lowest state of Zn in the same cell, with the host's atoms taken from or given to the perfect crystal.", "known_errors": "In random cases without a gap, a second search, twice as hard and on another potential, changed the easiest direction's value by 0.03 eV on average (2% of the mean value), and by over 0.1 eV in 4 of 32, and the other direction's by 0.02 eV on average (1% of the mean value), and by over 0.1 eV in 3 of 32. In tests, mostly of metals' grain boundaries, a new search in a cell of about twice the area changed the easiest direction's value by 0.15 eV on average (8% of the mean value), and by over 0.1 eV in 7 of 12, and the other direction's by 0.13 eV on average (6% of the mean value), and by over 0.1 eV in 3 of 11. One ordered boundary or interface at 0 K isn't a real one, which is more disordered and has many routes.", "lab_check": "This sort missed its lab check, of activation energies along wires' interfaces. Differences between liners or caps were off by 0.39 eV, or 128% of their measured size. Real liners and caps are often amorphous, and ours are crystals.", "clean_interface": {"method": "r²SCAN", "surface_cells_of_wire_and_partner": [16, 13], "angle_between_their_shortest_lattice_vectors_deg": 13.9, "wire_strain_percent": 0, "partner_principal_strains_percent": [2.2, 2.2], "wire_thickness_A": 13.0, "partner_thickness_A": 10.9, "wire_atoms_in_a_full_layer": 16, "wire_atoms_added_at_the_interface": 0, "wires_outer_layers": [{"atoms": 16, "spacing_from_the_partners_first_layer_A": 2.29}], "pairs_across_the_interface": {"Ru-N": {"shortest_A": 3.73}, "Ru-Ta": {"shortest_A": 2.5, "within_3.79_A": {"pairs_per_nm2": 53.3, "mean_A": 3.03}}}, "work_of_separation_J_m2": 5.61, "work_of_parting_one_layer_within_the_wire_J_m2": 4.87, "found_by": "learned potentials' searches over translations and the number of the wire's atoms, with the lowest forms relaxed in r²SCAN. The orientation and termination were chosen, and the interface was kept sharp."}, "in_the_perfect_crystal": [{"defect": "Zn on a site", "searched": {"PET-MAD": {"starts": 5, "forms": 1}, "r²SCAN": {"forms": 1}}, "forms": [{"form": "A", "Zn": {"neighbours_A": {"Ru": [2.67, 2.67, 2.67, 2.67, 2.67, 2.67, 2.72, 2.72, 2.72, 2.72, 2.72, 2.73]}, "next_atom_beyond_those_A": 3.78, "Voronoi_volume_A3": 13.8, "from_the_nearest_Ru_site_A": 0.0, "Bader_charge_e": 0.32}, "over_the_lowest_form_eV": {"r²SCAN": 0.0}}], "lowest_form_over_the_lowest_state_of_Zn_here_eV": {"r²SCAN": 0.0, "PBEsol": 0.0, "RPBE": 0.0}}, {"defect": "Zn in place of Ru, with one Ru vacancy", "searched": {"PET-MAD": {"starts": 40, "forms": 10, "paths": 32}, "r²SCAN": {"forms": 8, "paths": 2, "further_tops_looked_at": 4}}, "forms": [{"form": "A", "Zn": {"neighbours_A": {"Ru": [2.63, 2.63, 2.67, 2.67, 2.69, 2.71, 2.71, 2.71, 2.71, 2.75, 2.75]}, "next_atom_beyond_those_A": 3.73, "Voronoi_volume_A3": 15.0, "from_the_nearest_Ru_site_A": 0.06, "Bader_charge_e": 0.3}, "emptiest_Ru_site_before_it_was_emptied": {"neighbours_A": {"Ru": [2.64, 2.64, 2.64, 2.64, 2.64, 2.64, 2.7, 2.7, 2.7, 2.7, 2.7, 2.7]}, "next_atom_beyond_those_A": 3.78, "Voronoi_volume_A3": 13.5}, "nearest_atom_to_that_site_now_A": 2.58, "Zn_to_that_A": 2.58, "over_the_lowest_form_eV": {"r²SCAN": 0.0}}, {"form": "B", "Zn": {"neighbours_A": {"Ru": [2.65, 2.65, 2.65, 2.65, 2.68, 2.68, 2.69, 2.71, 2.74, 2.75, 2.8]}, "next_atom_beyond_those_A": 3.72, "Voronoi_volume_A3": 15.0, "from_the_nearest_Ru_site_A": 0.05, "Bader_charge_e": 0.29}, "emptiest_Ru_site_before_it_was_emptied": {"neighbours_A": {"Ru": [2.64, 2.64, 2.64, 2.64, 2.64, 2.64, 2.7, 2.7, 2.7, 2.7, 2.7, 2.7]}, "next_atom_beyond_those_A": 3.78, "Voronoi_volume_A3": 13.5}, "nearest_atom_to_that_site_now_A": 2.61, "Zn_to_that_A": 2.65, "over_the_lowest_form_eV": {"r²SCAN": 0.06}}], "lowest_form_over_the_lowest_state_of_Zn_here_eV": {"r²SCAN": 2.55, "PBEsol": 2.76, "RPBE": 2.39}, "main_hops": [{"hop": 1, "between_forms": ["A", "A"], "atoms_that_move_A": [["Zn", 2.51]], "Zn_at_the_top": {"neighbours_A": {"Ru": [2.44, 2.44, 2.44, 2.44]}, "next_atom_beyond_those_A": 2.98, "Voronoi_volume_A3": 17.3, "Bader_charge_e": 0.37}, "top_over_its_two_ends_eV": {"r²SCAN": [0.93, 0.93]}, "top_over_the_lowest_form_eV": {"r²SCAN": 0.93}}, {"hop": 2, "between_forms": ["A", "B"], "atoms_that_move_A": [["Ru", 2.63]], "Ru_at_the_top": {"neighbours_A": {"Ru": [2.43, 2.43, 2.46], "Zn": [2.5]}, "next_atom_beyond_those_A": 2.95, "Voronoi_volume_A3": 17.3, "Bader_charge_e": 0.01}, "top_over_its_two_ends_eV": {"r²SCAN": [2.16, 2.1]}, "top_over_the_lowest_form_eV": {"r²SCAN": 2.16}}], "lowest_route_in_any_direction": {"hops_in_a_repeat": 6, "repeat_A": 4.26, "highest_hop": 2, "migration_barrier_eV": {"r²SCAN": 2.16, "PBEsol": 2.23, "RPBE": 2.02}}}, {"defect": "Zn as an interstitial, or on a site beside an interstitial Ru atom", "not_calculated": "The learned potential put this defect's forms, and any routes that it found, over 1 eV above another's."}], "at_the_interface": [{"defect": "Zn on a site", "searched": {"PET-MAD": {"starts": 28, "forms": 12}, "r²SCAN": {"forms": 5}}, "forms": [{"form": "A", "Zn": {"height_A": -1.38, "neighbours_A": {"Ru": [2.5, 2.56, 2.58, 2.66, 2.66, 2.67, 2.68, 2.71, 2.79], "Ta": [2.55]}, "next_atom_beyond_those_A": 3.59, "Voronoi_volume_A3": 14.1, "from_the_nearest_Ru_site_A": 0.17, "Bader_charge_e": 0.09}, "over_the_lowest_form_eV": {"r²SCAN": 0.0}}], "lowest_form_over_the_lowest_state_of_Zn_here_eV": {"r²SCAN": 0.0, "PBEsol": 0.0, "RPBE": 0.0}}, {"defect": "Zn in place of Ru, with one Ru vacancy", "searched": {"PET-MAD": {"starts": 292, "forms": 271, "paths": 387}, "r²SCAN": {"forms": 27, "paths": 11, "further_tops_looked_at": 7}}, "forms": [{"form": "A", "Zn": {"height_A": -1.26, "neighbours_A": {"Ru": [2.5, 2.58, 2.61, 2.62, 2.73, 2.76, 2.86, 2.98], "Ta": [2.56]}, "next_atom_beyond_those_A": 3.28, "Voronoi_volume_A3": 15.8, "from_the_nearest_Ru_site_A": 0.21, "Bader_charge_e": 0.06}, "emptiest_Ru_site_before_it_was_emptied": {"height_A": -1.25, "neighbours_A": {"Ta": [2.5], "Ru": [2.56, 2.6, 2.63, 2.64, 2.64, 2.64, 2.71, 2.73, 2.79]}, "next_atom_beyond_those_A": 3.45, "Voronoi_volume_A3": 14.2}, "nearest_atom_to_that_site_now_A": 2.31, "Zn_to_that_A": 2.55, "over_the_lowest_form_eV": {"r²SCAN": 0.0}}, {"form": "B", "Zn": {"height_A": -1.33, "neighbours_A": {"Ru": [2.53, 2.56, 2.61, 2.63, 2.69, 2.69, 2.74, 2.88], "Ta": [2.56]}, "next_atom_beyond_those_A": 3.47, "Voronoi_volume_A3": 15.6, "from_the_nearest_Ru_site_A": 0.16, "Bader_charge_e": 0.08}, "emptiest_Ru_site_before_it_was_emptied": {"height_A": -1.25, "neighbours_A": {"Ta": [2.5], "Ru": [2.56, 2.6, 2.63, 2.64, 2.64, 2.64, 2.71, 2.73, 2.79]}, "next_atom_beyond_those_A": 3.45, "Voronoi_volume_A3": 14.2}, "nearest_atom_to_that_site_now_A": 2.3, "Zn_to_that_A": 2.49, "over_the_lowest_form_eV": {"r²SCAN": 0.02}}, {"form": "C", "Zn": {"height_A": -1.2, "neighbours_A": {"Ru": [2.54, 2.61, 2.68, 2.68, 2.68, 2.76, 2.9, 2.99], "Ta": [2.59, 3.05]}, "next_atom_beyond_those_A": 3.49, "Voronoi_volume_A3": 16.2, "from_the_nearest_Ru_site_A": 0.36, "Bader_charge_e": 0.1}, "emptiest_Ru_site_before_it_was_emptied": {"height_A": -1.25, "neighbours_A": {"Ta": [2.5], "Ru": [2.56, 2.6, 2.63, 2.64, 2.64, 2.64, 2.71, 2.73, 2.79]}, "next_atom_beyond_those_A": 3.45, "Voronoi_volume_A3": 14.2}, "nearest_atom_to_that_site_now_A": 2.28, "Zn_to_that_A": 2.28, "over_the_lowest_form_eV": {"r²SCAN": 0.07}}, {"form": "D", "Zn": {"height_A": -1.11, "neighbours_A": {"Ru": [2.63, 2.63, 2.69, 2.74, 2.75, 2.77, 2.79, 2.95], "Ta": [2.75, 2.88, 2.93]}, "next_atom_beyond_those_A": 3.57, "Voronoi_volume_A3": 16.6, "from_the_nearest_Ru_site_A": 0.3, "Bader_charge_e": 0.1}, "emptiest_Ru_site_before_it_was_emptied": {"height_A": -1.11, "neighbours_A": {"Ta": [2.61, 2.86, 3.22], "Ru": [2.63, 2.65, 2.68, 2.69, 2.69, 2.73, 2.75, 2.76, 2.76]}, "next_atom_beyond_those_A": 3.71, "Voronoi_volume_A3": 14.5}, "nearest_atom_to_that_site_now_A": 2.35, "Zn_to_that_A": 2.35, "over_the_lowest_form_eV": {"r²SCAN": 1.04}}, {"form": "E", "Zn": {"height_A": -1.14, "neighbours_A": {"Ru": [2.61, 2.63, 2.66, 2.67, 2.67, 2.68, 2.7, 3.01], "Ta": [2.74, 2.83, 3.04]}, "next_atom_beyond_those_A": 3.69, "Voronoi_volume_A3": 15.6, "from_the_nearest_Ru_site_A": 0.12, "Bader_charge_e": 0.06}, "emptiest_Ru_site_before_it_was_emptied": {"height_A": -1.11, "neighbours_A": {"Ru": [2.63, 2.63, 2.65, 2.65, 2.65, 2.67, 2.69, 2.74, 2.85], "Ta": [2.74, 2.75, 3.14]}, "next_atom_beyond_those_A": 3.76, "Voronoi_volume_A3": 14.3}, "nearest_atom_to_that_site_now_A": 2.55, "Zn_to_that_A": 2.58, "over_the_lowest_form_eV": {"r²SCAN": 1.11}}, {"form": "F", "Zn": {"height_A": -1.14, "neighbours_A": {"Ru": [2.63, 2.63, 2.64, 2.66, 2.66, 2.67, 2.8, 2.89], "Ta": [2.76, 2.77, 3.07]}, "next_atom_beyond_those_A": 3.73, "Voronoi_volume_A3": 15.5, "from_the_nearest_Ru_site_A": 0.07, "Bader_charge_e": 0.06}, "emptiest_Ru_site_before_it_was_emptied": {"height_A": -1.11, "neighbours_A": {"Ru": [2.63, 2.63, 2.65, 2.65, 2.65, 2.67, 2.69, 2.74, 2.85], "Ta": [2.74, 2.75, 3.14]}, "next_atom_beyond_those_A": 3.76, "Voronoi_volume_A3": 14.3}, "nearest_atom_to_that_site_now_A": 2.49, "Zn_to_that_A": 2.7, "over_the_lowest_form_eV": {"r²SCAN": 1.15}}, {"form": "G", "Zn": {"height_A": -1.13, "neighbours_A": {"Ru": [2.6, 2.62, 2.62, 2.65, 2.69, 2.71, 2.73, 2.77], "Ta": [2.77, 2.81, 2.94]}, "next_atom_beyond_those_A": 3.69, "Voronoi_volume_A3": 14.9, "from_the_nearest_Ru_site_A": 0.2, "Bader_charge_e": 0.03}, "emptiest_Ru_site_before_it_was_emptied": {"height_A": -1.11, "neighbours_A": {"Ta": [2.59, 2.88, 3.19], "Ru": [2.62, 2.64, 2.66, 2.68, 2.7, 2.71, 2.71, 2.76, 2.85]}, "next_atom_beyond_those_A": 3.7, "Voronoi_volume_A3": 14.5}, "nearest_atom_to_that_site_now_A": 2.41, "Zn_to_that_A": 2.92, "over_the_lowest_form_eV": {"r²SCAN": 1.21}}], "lowest_form_over_the_lowest_state_of_Zn_here_eV": {"r²SCAN": 1.35, "PBEsol": 1.48, "RPBE": 1.25}, "main_hops": [{"hop": 1, "between_forms": ["E", "F"], "atoms_that_move_A": [["Zn", 2.64]], "Zn_at_the_top": {"height_A": -1.09, "neighbours_A": {"Ru": [2.42, 2.48, 2.5], "Ta": [2.56]}, "next_atom_beyond_those_A": 2.96, "Voronoi_volume_A3": 18.1, "Bader_charge_e": 0.14}, "top_over_its_two_ends_eV": {"r²SCAN": [0.98, 0.94]}, "top_over_the_lowest_form_eV": {"r²SCAN": 2.09}}, {"hop": 2, "between_forms": ["one that isn't listed", "F"], "atoms_that_move_A": [["Ru", 2.84]], "Ru_at_the_top": {"height_A": -1.09, "neighbours_A": {"Ru": [2.45, 2.47, 2.64, 2.87], "Zn": [2.46], "Ta": [2.47, 3.06]}, "next_atom_beyond_those_A": 3.21, "Voronoi_volume_A3": 16.2, "Bader_charge_e": -0.44}, "top_over_the_lowest_form_eV": {"r²SCAN": 2.24}}, {"hop": 3, "between_forms": ["G", "D"], "atoms_that_move_A": [["Ru", 2.93]], "Ru_at_the_top": {"height_A": -0.89, "neighbours_A": {"Ru": [2.46, 2.58], "Zn": [2.52], "Ta": [2.55, 2.58]}, "next_atom_beyond_those_A": 3.06, "Voronoi_volume_A3": 17.4, "Bader_charge_e": -0.58}, "top_over_its_two_ends_eV": {"r²SCAN": [1.06, 1.23]}, "top_over_the_lowest_form_eV": {"r²SCAN": 2.27}}], "lowest_route_along_[2-1-10]": {"hops_in_a_repeat": 21, "repeat_A": {"[2-1-10]": 10.81, "[01-10]": 0.0}, "highest_hop": 3, "migration_barrier_eV": {"r²SCAN": 2.27, "PBEsol": 2.47, "RPBE": 2.17}}, "lowest_route_along_[01-10]": {"hops_in_a_repeat": 21, "repeat_A": {"[2-1-10]": 5.4, "[01-10]": 9.37}, "highest_hop": 3, "migration_barrier_eV": {"r²SCAN": 2.27, "PBEsol": 2.47, "RPBE": 2.17}}}, {"defect": "Zn as an interstitial, or on a site beside an interstitial Ru atom", "not_calculated": "The learned potential put this defect's forms, and any routes that it found, over 1 eV above another's."}], "result": {"in the perfect crystal": {"carried_in_r²SCAN_by": "Zn in place of Ru, with one Ru vacancy", "activation_energy_eV": {"r²SCAN": 4.71, "PBEsol": 4.98, "RPBE": 4.41}}, "along [2-1-10]": {"carried_in_r²SCAN_by": "Zn in place of Ru, with one Ru vacancy", "activation_energy_eV": {"r²SCAN": 3.62, "PBEsol": 3.95, "RPBE": 3.43}}, "along [01-10]": {"carried_in_r²SCAN_by": "Zn in place of Ru, with one Ru vacancy", "activation_energy_eV": {"r²SCAN": 3.62, "PBEsol": 3.95, "RPBE": 3.43}}, "easiest_top_over_the_lowest_state_in_the_perfect_crystal_eV": {"r²SCAN": 3.06, "PBEsol": 3.35, "RPBE": 2.94}, "easiest_direction_less_the_perfect_crystal_eV": {"r²SCAN": -1.09, "PBEsol": -1.03, "RPBE": -0.98}, "with_the_segregation_energy_counted": {"about": "That difference plus the segregation energy is the change in the activation energy of the flux of Zn, while it's dilute and in equilibrium with the perfect crystal. A strongly bound one soon fills its sites, and then gains less.", "easiest_direction_less_the_perfect_crystal_eV": {"r²SCAN": -1.66, "PBEsol": -1.64, "RPBE": -1.47}, "agreement": "The methods agree on the sign. In r²SCAN, PBEsol and RPBE that flux has a lower activation energy along the interface. They span 0.19 eV, or 11% of the largest."}, "log10_rates": {"about": "The common logarithm of (kT/h) exp(−E/kT), per second, with that activation energy as E. The prefactor is assumed, and entropies and correlation are left out, so it may be off by a few powers of ten.", "at_100_C": {"easiest direction": {"r²SCAN": -36.0, "PBEsol": -40.5, "RPBE": -33.4, "spread": 7.1}, "perfect crystal": {"r²SCAN": -50.7, "PBEsol": -54.4, "RPBE": -46.7, "spread": 7.7}}, "at_400_C": {"easiest direction": {"r²SCAN": -14.0, "PBEsol": -16.4, "RPBE": -12.5, "spread": 3.9}, "perfect crystal": {"r²SCAN": -22.1, "PBEsol": -24.1, "RPBE": -19.9, "spread": 4.2}}}}, "structures": {"of": "Zn in place of Ru, with one Ru vacancy, at the interface, relaxed in r²SCAN", "cell_A": [[10.8172, 0.0, 0.0], [-5.4086, 9.368, 0.0], [-5.4086, 3.1227, 23.8692]], "interface_at_z_A": 11.93, "symbols": "N N N N N N N N N N N N N Ta Ta Ta Ta Ta Ta Ta Ta Ta Ta Ta Ta Ta Ru Ru Ru Ru Ru Ru Ru Ru Ru Ru Ru Ru Ru Ru Ru Ru Ta Ta Ta Ta Ta Ta Ta Ta Ta Ta Ta Ta Ta N N N N N N N N N N N N N Ta Ta Ta Ta Ta Ta Ta Ta Ta Ta Ta Ta Ta N N N N N N N N N N N N N Ta Ta Ta Ta Ta Ta Ta Ta Ta Ta Ta Ta Ta Ru Ru Ru Ru Ru Ru Ru Ru Ru Ru Ru Ru Ru Ru Ru Ru Ru Ru Ru Ru Ru Ru Ru Ru Ru Ru Ru Ru Ru Ru Ru Ru Ru Ru Ru Ru Ru Ru Ru Ru Ru Ru Ru Ru Ru Ru Ru Ru Ru Ru Ru Ru Ru Ru Ru Ru Ru Ru Ru Ru Ru Ru Ru Ru Ru Ru Ru Ru Ru Ru Ru Ru Ru Ru Ru Ru Ru Ru Zn", "lowest_form_A": [[-4.16, 4.31, 20.25], [-6.24, 6.51, 20.22], [3.75, 3.62, 20.25], [2.49, 8.67, 20.22], [1.67, 5.8, 20.26], [0.85, 2.87, 20.22], [0.4, 10.81, 20.25], [-0.45, 7.92, 20.26], [-1.23, 5.02, 20.26], [-7.48, 11.51, 20.22], [-2.53, 10.08, 20.22], [-3.35, 7.19, 20.22], [-5.41, 9.37, 20.2], [-2.44, 3.79, 21.71], [-4.62, 5.99, 21.71], [5.4, 3.12, 21.71], [-6.66, 8.22, 21.67], [3.34, 5.36, 21.71], [-2.89, 11.74, 21.71], [-8.73, 10.37, 21.71], [1.23, 7.56, 21.71], [0.52, 4.52, 21.71], [-5.78, 11.02, 21.67], [-0.91, 9.58, 21.71], [-1.76, 6.65, 21.71], [-3.8, 8.86, 21.67], [-4.06, 8.63, 0.07], [-0.05, 1.54, 0.07], [-1.35, 3.87, 0.1], [-2.65, 6.15, 0.1], [-1.39, 8.6, 0.1], [2.66, 1.69, 0.11], [1.4, 4.0, 0.1], [-0.0, 6.24, 0.09], [1.24, 8.59, 0.1], [5.3, 1.58, 0.25], [4.12, 3.98, 0.25], [2.72, 6.27, 0.1], [4.09, 8.56, 0.07], [8.02, 1.46, 0.11], [6.79, 3.8, 0.25], [5.54, 6.21, 0.11], [-2.4, 3.85, 13.07], [-4.57, 6.03, 13.05], [5.45, 3.17, 13.09], [-6.64, 8.24, 13.09], [3.35, 5.39, 13.06], [2.53, 2.43, 13.08], [2.13, 10.4, 13.07], [1.27, 7.6, 13.08], [0.53, 4.6, 13.07], [-5.76, 11.06, 13.09], [-0.88, 9.66, 13.09], [-1.66, 6.76, 12.92], [-3.77, 8.89, 13.08], [-4.12, 4.35, 14.53], [4.6, 6.54, 14.55], [3.77, 3.65, 14.52], [2.52, 8.71, 14.57], [1.69, 5.83, 14.52], [0.87, 2.92, 14.54], [0.43, 10.85, 14.54], [-0.42, 7.97, 14.5], [-1.21, 5.09, 14.49], [-2.04, 2.18, 14.56], [-2.51, 10.12, 14.56], [-3.3, 7.22, 14.5], [-5.39, 9.4, 14.57], [-2.47, 3.87, 15.94], [-4.56, 6.02, 15.94], [5.42, 3.15, 15.95], [-6.64, 8.2, 15.96], [3.35, 5.32, 15.95], [2.51, 2.44, 15.95], [2.09, 10.36, 15.96], [1.26, 7.48, 15.95], [0.44, 4.6, 15.94], [-5.8, 11.08, 15.96], [-0.83, 9.64, 15.95], [-1.65, 6.75, 15.9], [-3.73, 8.91, 15.95], [-4.14, 4.34, 17.39], [-6.23, 6.5, 17.38], [3.76, 3.63, 17.39], [2.5, 8.67, 17.39], [1.67, 5.79, 17.39], [0.85, 2.91, 17.39], [0.42, 10.83, 17.39], [-0.42, 7.94, 17.38], [-1.23, 5.07, 17.38], [-7.48, 11.55, 17.39], [-2.49, 10.11, 17.39], [-3.31, 7.21, 17.37], [-5.4, 9.39, 17.38], [-2.49, 3.85, 18.82], [-4.57, 6.01, 18.82], [5.41, 3.13, 18.83], [-6.66, 8.18, 18.81], [3.33, 5.3, 18.82], [-2.91, 11.79, 18.82], [-8.74, 10.34, 18.83], [1.24, 7.46, 18.83], [0.43, 4.58, 18.83], [-5.82, 11.06, 18.81], [-0.84, 9.61, 18.83], [-1.66, 6.73, 18.82], [-3.74, 8.89, 18.81], [-5.42, 9.35, 2.25], [-1.39, 2.29, 2.25], [-2.71, 4.65, 2.27], [-4.05, 7.03, 2.27], [-2.74, 9.39, 2.25], [1.3, 2.33, 2.27], [-0.02, 4.66, 2.23], [-1.37, 7.01, 2.23], [-0.04, 9.35, 2.27], [4.0, 2.35, 2.33], [2.7, 4.69, 2.27], [1.34, 7.01, 2.22], [2.69, 9.32, 2.27], [6.74, 2.28, 2.33], [5.43, 4.68, 2.33], [4.08, 7.01, 2.26], [4.04, 8.55, 4.39], [8.09, 1.5, 4.39], [6.74, 3.86, 4.41], [5.4, 6.23, 4.39], [-4.08, 8.56, 4.4], [-0.03, 1.53, 4.4], [-1.38, 3.86, 4.38], [-2.72, 6.21, 4.38], [-1.39, 8.56, 4.37], [2.66, 1.54, 4.39], [1.32, 3.88, 4.37], [-0.02, 6.21, 4.35], [1.32, 8.54, 4.38], [5.37, 1.52, 4.41], [4.03, 3.88, 4.41], [2.69, 6.22, 4.38], [2.67, 9.3, 6.57], [6.73, 2.28, 6.55], [5.37, 4.64, 6.55], [4.03, 6.97, 6.55], [-5.44, 9.33, 6.55], [-1.4, 2.28, 6.54], [-2.75, 4.64, 6.52], [-4.07, 6.98, 6.56], [-2.73, 9.33, 6.55], [1.3, 2.29, 6.55], [-0.05, 4.64, 6.53], [-1.39, 6.99, 6.51], [-0.03, 9.3, 6.55], [4.02, 2.28, 6.55], [2.66, 4.63, 6.53], [1.32, 6.96, 6.52], [4.03, 8.52, 8.67], [8.07, 1.47, 8.68], [6.7, 3.82, 8.67], [5.4, 6.2, 8.66], [-4.09, 8.56, 8.68], [-0.07, 1.52, 8.68], [-1.45, 3.84, 8.62], [-2.69, 6.22, 8.64], [-1.4, 8.49, 8.68], [2.64, 1.52, 8.67], [1.27, 3.85, 8.61], [-0.07, 6.21, 8.58], [1.32, 8.47, 8.66], [5.37, 1.47, 8.67], [4.0, 3.83, 8.66], [2.7, 6.16, 8.66], [2.66, 9.16, 10.83], [6.65, 2.24, 10.82], [5.28, 4.55, 10.8], [4.11, 6.9, 10.82], [-5.47, 9.33, 10.85], [-1.5, 2.26, 10.85], [-2.95, 4.71, 10.8], [-3.93, 7.06, 10.8], [-2.71, 9.38, 10.82], [1.23, 2.34, 10.84], [-0.01, 9.21, 10.81], [4.04, 2.28, 10.81], [2.64, 4.52, 10.78], [1.3, 6.76, 10.75], [-0.34, 4.73, 10.67]], "top_of_the_easiest_route_A": [[-4.16, 4.31, 20.25], [-6.24, 6.51, 20.22], [3.75, 3.62, 20.25], [2.49, 8.67, 20.22], [1.67, 5.8, 20.26], [0.85, 2.87, 20.22], [0.4, 10.81, 20.25], [-0.45, 7.92, 20.26], [-1.23, 5.02, 20.26], [-7.48, 11.51, 20.22], [-2.53, 10.08, 20.22], [-3.35, 7.19, 20.22], [-5.41, 9.37, 20.2], [-2.44, 3.79, 21.71], [-4.62, 5.99, 21.71], [5.4, 3.12, 21.71], [-6.66, 8.22, 21.67], [3.34, 5.36, 21.71], [-2.89, 11.74, 21.71], [-8.73, 10.37, 21.71], [1.23, 7.56, 21.71], [0.52, 4.52, 21.71], [-5.78, 11.02, 21.67], [-0.91, 9.58, 21.71], [-1.76, 6.65, 21.71], [-3.8, 8.86, 21.67], [-4.06, 8.63, 0.07], [-0.05, 1.54, 0.07], [-1.35, 3.87, 0.1], [-2.65, 6.15, 0.1], [-1.39, 8.6, 0.1], [2.66, 1.69, 0.11], [1.4, 4.0, 0.1], [-0.0, 6.24, 0.09], [1.24, 8.59, 0.1], [5.3, 1.58, 0.25], [4.12, 3.98, 0.25], [2.72, 6.27, 0.1], [4.09, 8.56, 0.07], [8.02, 1.46, 0.11], [6.79, 3.8, 0.25], [5.54, 6.21, 0.11], [-2.47, 3.66, 13.02], [-4.64, 5.95, 13.08], [5.35, 3.03, 13.08], [-6.7, 8.16, 13.04], [3.32, 5.33, 13.08], [2.52, 2.32, 13.07], [1.98, 10.24, 13.03], [1.1, 7.37, 13.09], [0.48, 4.44, 13.1], [-5.76, 11.02, 13.07], [-1.0, 9.48, 13.04], [-1.78, 6.59, 13.08], [-3.82, 8.79, 13.1], [-4.18, 4.27, 14.51], [4.55, 6.48, 14.55], [3.74, 3.57, 14.52], [2.44, 8.61, 14.51], [1.64, 5.73, 14.54], [0.84, 2.82, 14.57], [0.37, 10.76, 14.53], [-0.51, 7.87, 14.54], [-1.26, 4.96, 14.52], [-2.09, 2.1, 14.56], [-2.54, 10.04, 14.56], [-3.38, 7.15, 14.56], [-5.43, 9.34, 14.55], [-2.51, 3.79, 15.94], [-4.6, 5.96, 15.95], [5.39, 3.09, 15.95], [-6.69, 8.14, 15.94], [3.31, 5.26, 15.95], [2.48, 2.37, 15.96], [2.05, 10.29, 15.94], [1.21, 7.41, 15.95], [0.4, 4.53, 15.96], [-5.84, 11.01, 15.95], [-0.87, 9.57, 15.94], [-1.7, 6.67, 15.96], [-3.77, 8.85, 15.96], [-4.17, 4.29, 17.39], [-6.26, 6.46, 17.38], [3.73, 3.59, 17.39], [2.47, 8.62, 17.38], [1.65, 5.75, 17.39], [0.82, 2.86, 17.39], [0.39, 10.78, 17.39], [-0.44, 7.9, 17.39], [-1.26, 5.01, 17.39], [-7.51, 11.5, 17.38], [-2.51, 10.06, 17.39], [-3.34, 7.17, 17.39], [-5.43, 9.34, 17.38], [-2.5, 3.82, 18.82], [-4.58, 5.99, 18.82], [5.4, 3.11, 18.83], [-6.67, 8.16, 18.81], [3.32, 5.28, 18.83], [-2.92, 11.76, 18.82], [-8.76, 10.32, 18.82], [1.23, 7.44, 18.83], [0.41, 4.55, 18.83], [-5.83, 11.04, 18.81], [-0.85, 9.59, 18.83], [-1.68, 6.7, 18.83], [-3.76, 8.87, 18.81], [-5.4, 9.39, 2.24], [-1.37, 2.33, 2.26], [-2.68, 4.68, 2.27], [-4.03, 7.07, 2.26], [-2.72, 9.43, 2.25], [1.33, 2.37, 2.27], [0.01, 4.7, 2.23], [-1.35, 7.05, 2.23], [-0.01, 9.38, 2.27], [4.03, 2.39, 2.32], [2.72, 4.72, 2.28], [1.37, 7.05, 2.22], [2.72, 9.36, 2.27], [6.76, 2.32, 2.33], [5.46, 4.72, 2.32], [4.11, 7.04, 2.26], [4.08, 8.62, 4.39], [8.14, 1.58, 4.39], [6.8, 3.94, 4.42], [5.44, 6.3, 4.39], [-4.04, 8.63, 4.38], [0.01, 1.59, 4.39], [-1.33, 3.94, 4.39], [-2.67, 6.28, 4.37], [-1.34, 8.63, 4.36], [2.7, 1.61, 4.39], [1.36, 3.95, 4.39], [0.02, 6.28, 4.36], [1.37, 8.62, 4.37], [5.41, 1.59, 4.41], [4.08, 3.95, 4.42], [2.74, 6.29, 4.38], [2.74, 9.42, 6.54], [6.78, 2.41, 6.53], [5.44, 4.75, 6.54], [4.11, 7.08, 6.55], [-5.38, 9.41, 6.55], [-1.34, 2.4, 6.55], [-2.66, 4.75, 6.55], [-4.01, 7.09, 6.55], [-2.68, 9.44, 6.53], [1.36, 2.4, 6.56], [0.01, 4.74, 6.54], [-1.31, 7.11, 6.52], [0.04, 9.43, 6.53], [4.07, 2.4, 6.53], [2.72, 4.72, 6.54], [1.4, 7.08, 6.51], [4.08, 8.67, 8.72], [8.13, 1.62, 8.61], [6.81, 4.0, 8.64], [5.5, 6.32, 8.65], [-3.99, 8.65, 8.66], [-0.01, 1.6, 8.65], [-1.33, 3.94, 8.71], [-2.62, 6.36, 8.63], [-1.3, 8.72, 8.61], [2.7, 1.65, 8.65], [1.34, 3.97, 8.64], [0.06, 6.38, 8.6], [1.42, 8.67, 8.61], [5.46, 1.64, 8.66], [4.08, 3.95, 8.68], [2.78, 6.28, 8.62], [5.41, 4.76, 10.84], [4.19, 6.96, 10.8], [-5.23, 9.33, 10.84], [-1.89, 1.27, 11.04], [-2.62, 4.86, 10.83], [-3.87, 7.1, 10.83], [-2.61, 9.53, 10.81], [1.14, 2.48, 10.88], [-0.01, 4.96, 10.73], [-1.09, 7.36, 10.8], [0.49, 9.56, 10.93], [4.04, 2.45, 10.83], [2.67, 4.66, 10.78], [1.53, 7.1, 10.68], [6.8, 2.6, 10.79]]}, "run_times": ["search for forms and paths on the learned potential PET-MAD, 17 runs (95 to 187 atoms): 2 to 3,648 s each on 8 vCPUs (AMD EPYC, Intel Xeon).", "search for forms and paths on the learned potential PET-MAD, 2 runs (186 to 188 atoms): 4,040 to 14,849 s each on 16 vCPUs (AMD EPYC).", "force constants on the learned potential PET-MAD, from which DFT's optimiser starts, 14 runs (186 to 187 atoms): 63 to 264 s each on 8 vCPUs (AMD EPYC, Intel Xeon).", "r²SCAN relaxations of forms, paths and saddles in the DFT code, 15 runs (186 to 187 atoms): 43 to 141 s each on one H100.", "r²SCAN single point, with a search for lower electronic states, in the DFT code, 11 runs (186 to 187 atoms): 94 to 115 s each on one H100.", "PBEsol stresses of the perfect crystal, for its lattice, in the DFT code (2 atoms): 13 s on 16 vCPUs (AMD EPYC).", "PBEsol single point, with a search for lower electronic states, in the DFT code, 5 runs (186 to 187 atoms): 47 to 56 s each on one H100.", "RPBE stresses of the perfect crystal, for its lattice, in the DFT code (2 atoms): 13 s on 16 vCPUs (AMD EPYC).", "RPBE single point, with a search for lower electronic states, in the DFT code, 5 runs (186 to 187 atoms): 50 to 70 s each on one H100.", "r²SCAN single point, with a search for lower electronic states, in the DFT code (187 atoms): 1,473 s on 16 vCPUs (AMD EPYC).", "PBEsol single point, with a search for lower electronic states, in the DFT code (187 atoms): 732 s on 16 vCPUs (AMD EPYC).", "RPBE single point, with a search for lower electronic states, in the DFT code (187 atoms): 867 s on 16 vCPUs (AMD EPYC).", "r²SCAN relaxations of forms, paths and saddles in the DFT code, 8 runs (95 to 96 atoms): 177 to 712 s each on 8 vCPUs (AMD EPYC, AMD EPYC 9755).", "r²SCAN single point, with a search for lower electronic states, in the DFT code, 6 runs (95 to 96 atoms): 584 to 1,465 s each on 8 vCPUs (AMD EPYC, AMD EPYC 9755).", "PBEsol single point, with a search for lower electronic states, in the DFT code, 4 runs (95 to 96 atoms): 355 to 786 s each on 8 vCPUs (AMD EPYC, AMD EPYC 9755).", "RPBE single point, with a search for lower electronic states, in the DFT code, 4 runs (95 to 96 atoms): 338 to 829 s each on 8 vCPUs (AMD EPYC, AMD EPYC 9755)."]}